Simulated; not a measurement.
{"formula": "SmDy3S6", "space_group": "P2_1/m", "property": "relaxed structure and formation energy", "method": {"name": "r²SCAN", "program": "our DFT code", "known_error": "On compounds of trivalent lanthanides with 4f in the core in our tests, it missed measured volumes by 1.5% and five formation enthalpies by 0.1 eV per atom on average. Its competing phases and elements may have used any of our builds. Put on one zero, their energies agreed within 0.13 meV per atom in nine of ten, but about one magnetic run in fifty ended in another state."}, "notes": ["A learned potential took the relaxation's first steps, and DFT finished it. No distortion of lower symmetry was looked for, except any that an order of spins or orbitals brings, so the crystal may be unstable against one.", "The hull is built from a list of measured and predicted phases of these elements, in the same method. Most of those were relaxed by a learned potential and then loosely by DFT, which in a few left the potential's cell as it was.", "A label such as Dy1 counts that element's sites, in the structure's order.", "Our list of phases has no other structure of this formula, so none was compared.", "Sm and Dy are calculated as trivalent, with their 4f electrons held in the core, so those moments and levels are left out. Their PAW files are pslibrary's, regenerated with an added f projector that was set by agreement with VASP.", "Holding 4f in the core leaves false steps in formation energy from one lanthanide to the next. The energy above the hull mostly cancels these steps. A frozen 4f shell overstates the lanthanides' contraction. In our r²SCAN tests against measured cells, insulators' volumes were typically 2% too large with Pr or Nd and 1 to 2% too small with Dy to Tm, against 0.5% too large with Y, La or Lu. Sm's empty 4f level may really lie below the conduction band, and narrow the gap.", "The gap in r²SCAN is typically 20 to 30% too narrow, by our tests."], "values": {"formation_energy_eV_per_atom": -2.416, "energy_above_hull_meV_per_atom": 0, "band_gap_eV": 1.36, "gap_is_direct": true, "least_direct_gap_eV": 1.36, "density_g_per_cm3": 5.88, "volume_Å3_per_atom": 23.43, "magnetic_order_without_4f_moments": "none", "dimensions_of_bonding": 3, "is_polar": false, "nearest_neighbours_Å": {"Dy–S": 2.66, "Sm–S": 2.86}, "neighbours": {"Sm": "8 S at 2.86 to 3.03 Å", "Dy1 and Dy2": "6 S at 2.66 to 2.78 Å [DyS₆ octahedron, angles 83 to 99°]", "Dy3": "7 S at 2.69 to 2.93 Å", "S1": "3 Sm (2 at 2.86 and 1 at 2.93 Å) and 2 Dy at 2.93 Å", "S2 and S3": "4 Dy at 2.66 to 2.89 Å", "S4": "3 Dy (2 at 2.77 and 1 at 2.86 Å) and 2 Sm at 3.01 Å", "S5": "3 Dy (2 at 2.66 and 1 at 2.70 Å) and 1 Sm at 2.94 Å", "S6": "3 Dy (1 at 2.73 and 2 at 2.78 Å) and 2 Sm at 3.03 Å"}, "shortest_distances_of_other_pairs_Å": {"Sm–Dy": 3.91, "Sm–Sm": 3.96, "Dy–Dy": 3.96}, "lowest_mixture_of_other_formulas": [{"formula": "SmDyS3", "space_group": "Pnma", "share_of_atoms": 0.5, "formation_energy_eV_per_atom": -2.414, "structure_is_by_analogy": true}, {"formula": "Dy2S3", "space_group": "Ia-3", "share_of_atoms": 0.5, "formation_energy_eV_per_atom": -2.412, "structure_is_by_analogy": true}], "energy_above_that_mixture_meV_per_atom": -3}, "structure": {"cell": {"a": 11.036, "b": 3.964, "c": 11.311, "beta": 108.71}, "sites": [["Sm", "2e", 0.0468, 0.25, 0.1926], ["Dy", "2e", 0.1613, 0.25, 0.5852], ["Dy", "2e", 0.4368, 0.25, 0.3319], ["Dy", "2e", 0.6814, 0.25, 0.0029], ["S", "2e", 0.1145, 0.25, 0.9628], ["S", "2e", 0.3966, 0.25, 0.561], ["S", "2e", 0.4776, 0.25, 0.1121], ["S", "2e", 0.7402, 0.25, 0.7744], ["S", "2e", 0.8061, 0.25, 0.2511], ["S", "2e", 0.9181, 0.25, 0.5963]], "relaxed_in": "r²SCAN", "before_relaxation": {"source": "a calculated one from the Alexandria database", "space_group": "P2_1/m", "cell": {"a": 11.063, "b": 3.977, "c": 11.34, "beta": 108.66}, "sites": [["Sm", "2e", 0.0464, 0.25, 0.1923], ["Dy", "2e", 0.1609, 0.25, 0.5853], ["Dy", "2e", 0.4364, 0.25, 0.3319], ["Dy", "2e", 0.6812, 0.25, 0.0026], ["S", "2e", 0.1145, 0.25, 0.963], ["S", "2e", 0.3971, 0.25, 0.5616], ["S", "2e", 0.4776, 0.25, 0.112], ["S", "2e", 0.7409, 0.25, 0.7746], ["S", "2e", 0.8064, 0.25, 0.2509], ["S", "2e", 0.9177, 0.25, 0.5964]]}}, "notes_on_the_results": {"notes": ["Through its 8 S, Sm shares faces with 2 Sm and 1 Dy, edges with 2 Sm and 6 Dy, and corners with 6 Dy. Through its 6 S, Dy1 shares edges with 3 Sm and 4 Dy, and corners with 2 Sm and 5 Dy (Dy–S–Dy 119 to 129°). Through its 6 S, Dy2 shares edges with 1 Sm and 6 Dy, and corners with 2 Sm and 4 Dy (Dy–S–Dy 119 to 142°). Through its 7 S, Dy3 shares a face with 1 Sm, edges with 2 Sm and 6 Dy, and corners with 2 Sm and 3 Dy.", "The formation energy is relative to rhombohedral Sm, hcp Dy (taken without spin, though weak 5d moments would lower that metal by about 20 meV per atom in r²SCAN with 4f frozen) and orthorhombic S₈.", "The relaxed crystal is itself among the listed phases, one built by analogy with a form of SmEr₃S₆.", "No moments survive from a start with parallel spins.", "The band gap is direct, at Γ."]}, "run_times": {"relaxation_and_ground_state": ["The learned potential PET-OMat, first guess at the structure, which DFT may not use (20 atoms): 7 s on 4 vCPUs (AMD EPYC).", "Our DFT code, r²SCAN single point (20 atoms, 24 k-points, spin-polarised): 27 s on 4 vCPUs (Intel Xeon).", "Our DFT code, r²SCAN single point (20 atoms, 90 k-points): 21 s on 16 vCPUs (Intel Xeon).", "Our DFT code, r²SCAN relaxation (20 atoms, 24 k-points, 6 steps): 14 s on 16 vCPUs (Intel Xeon).", "Our DFT code, r²SCAN single point with band energies (20 atoms, 20 k-points, bands at 57 k-points): 15 s on 16 vCPUs (Intel Xeon).", "Our DFT code, r²SCAN single point with band energies (20 atoms, 20 k-points, bands at 5 k-points): 21 s on 4 vCPUs (Intel Xeon).", "Together these used 17 vCPU-minutes."]}}